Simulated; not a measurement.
{"formula": "La2Pd3AuSn2", "space_group": "P3m1", "property": "relaxed structure and formation energy", "method": {"name": "r²SCAN", "program": "dft", "known_error": "On alloys and other crystals with few anions or none in our tests, it missed measured formation enthalpies by 0.05 eV per atom and volumes by 1.5% on average. Its competing phases and elements may have used any of our builds. Put on one zero, their energies agreed within 0.13 meV per atom in nine of ten, but about one magnetic run in fifty ended in another state."}, "notes": ["A learned potential took the relaxation's first steps, and DFT finished it. No distortion of lower symmetry was looked for, except any that an order of spins or orbitals brings, so the crystal may be unstable against one.", "The values with spin–orbit coupling rest on a further run, with no atom moved. All the others leave it out.", "The hull is built from a list of measured and predicted phases of these elements, in the same method. Most of those were relaxed by a learned potential and then loosely by DFT, which in a few left the potential's cell as it was.", "In our tests the cohesive energies of 22 transition metals missed by 0.4 eV per atom on average, and a compound carries its elements' errors in proportion.", "The states at the Fermi level are averaged over about 0.1 eV.", "A label such as La1 counts that element's sites, in the structure's order.", "The formation energy is relative to double hcp La, fcc Pd (ferromagnetic in r²SCAN, unlike the real metal; the moments lower that metal by about 10 meV per Pd atom), fcc Au and grey Sn.", "Our list of phases has no other structure of this formula, so none was compared.", "r²SCAN puts grey tin, the reference for Sn, about 0.1 eV per atom too far below white tin, the metal (against the real difference in Mehl et al., arXiv:2010.07168). So a metal's formation energy can be about 0.1 eV too high for each Sn atom, as our fit to measured intermetallics also finds, with a wide scatter. That changes its energy above the hull only where elemental Sn is a competing phase."], "values": {"formation_energy_eV_per_atom": -0.84, "energy_above_hull_meV_per_atom": 44, "cohesive_energy_eV_per_atom": 4.6, "band_gap_eV": 0.0, "states_at_fermi_level_per_eV_per_atom": 0.56, "unenhanced_sommerfeld_coefficient_mJ_per_K2_per_mol_of_atoms": 1.31, "density_g_per_cm3": 9.47, "volume_Å3_per_atom": 22.61, "magnetic_order": "none", "formation_energy_with_spin_orbit_eV_per_atom": -0.841, "band_gap_with_spin_orbit_eV": 0.0, "states_at_fermi_level_with_spin_orbit_per_eV_per_atom": 0.55, "dimensions_of_bonding": 3, "is_polar": true, "nearest_neighbours_Å": {"Pd–Sn": 2.76, "Au–Sn": 2.95, "La–Pd": 2.97}, "neighbours": {"La1": "5 Pd (1 at 2.97, 1 at 3.10 and 3 at 3.17 Å), 3 Au at 3.09 Å and 3 Sn at 3.63 Å [3 more Sn at 3.78 Å]", "La2": "7 Pd (1 at 3.07, 3 at 3.18 and 3 at 3.22 Å), 1 Au at 3.26 Å and 6 Sn (3 at 3.45 and 3 at 3.55 Å)", "Pd1": "3 Sn at 2.77 Å, 4 La (1 at 2.97 and 3 at 3.22 Å) and 4 Pd (3 at 3.03 and 1 at 3.38 Å)", "Pd2": "3 Sn at 2.76 Å, 4 La (1 at 3.10 and 3 at 3.18 Å), 3 Au at 3.16 Å and 1 Pd at 3.38 Å", "Pd3": "3 Sn at 2.82 Å, 3 Pd at 3.03 Å, 4 La (1 at 3.07 and 3 at 3.17 Å) and 1 Au at 3.11 Å", "Au": "3 Sn at 2.95 Å, 4 La (3 at 3.09 and 1 at 3.26 Å) and 4 Pd (1 at 3.11 and 3 at 3.16 Å)", "Sn1": "6 Pd (3 at 2.77 and 3 at 2.82 Å) and 6 La (3 at 3.55 and 3 at 3.63 Å) [distorted icosahedron]", "Sn2": "3 Pd at 2.76 Å, 3 Au at 2.95 Å and 3 La at 3.45 Å [3 more La at 3.78 Å]"}, "lowest_mixture_of_other_formulas": [{"formula": "LaPd2Sn", "space_group": "Pnma", "share_of_atoms": 0.5, "formation_energy_eV_per_atom": -0.9, "structure_is_from": "Alexandria"}, {"formula": "LaPd2Sn2", "space_group": "P4/nmm", "share_of_atoms": 0.312, "formation_energy_eV_per_atom": -0.861, "structure_is_by_analogy": true}, {"formula": "LaAu2", "space_group": "Imma", "share_of_atoms": 0.188, "formation_energy_eV_per_atom": -0.883, "structure_is_from": "the Materials Project"}], "energy_above_that_mixture_meV_per_atom": 44}, "structure": {"cell": {"a": 4.704, "c": 9.442}, "sites": [["La", "1a", 0, 0, 0], ["La", "1b", "1/3", "2/3", 0.4977], ["Pd", "1a", 0, 0, 0.3142], ["Pd", "1a", 0, 0, 0.6719], ["Pd", "1b", "1/3", "2/3", 0.1729], ["Au", "1b", "1/3", "2/3", 0.843], ["Sn", "1c", "2/3", "1/3", 0.255], ["Sn", "1c", "2/3", "1/3", 0.7223]], "relaxed_in": "r²SCAN", "before_relaxation": {"source": "a calculated one from the Open Quantum Materials Database", "space_group": "P3m1", "cell": {"a": 4.733, "c": 9.39}, "sites": [["La", "1a", 0, 0, 0], ["La", "1b", "1/3", "2/3", 0.4965], ["Pd", "1a", 0, 0, 0.3196], ["Pd", "1a", 0, 0, 0.6628], ["Pd", "1b", "1/3", "2/3", 0.1726], ["Au", "1b", "1/3", "2/3", 0.8442], ["Sn", "1c", "2/3", "1/3", 0.2502], ["Sn", "1c", "2/3", "1/3", 0.7263]]}}, "notes_on_the_results": {"notes": ["No lower state came from starting with parallel or opposed spins."]}, "run_times": {"relaxation_and_ground_state": ["The learned potential PET-MAD, first guess at the structure, which DFT may not use (8 atoms): 10 s on 4 vCPUs (AMD EPYC).", "r²SCAN single point, 10 runs (8 atoms): from 10 s (256 k-points, light settings) to 28 s (576 k-points) on 4 vCPUs (AMD EPYC), summing to 3.4 min.", "r²SCAN single point, 2 runs (16 atoms, 128 k-points, spin-polarised, light settings): 16 s each on 16 vCPUs (AMD EPYC).", "r²SCAN relaxation (8 atoms, 243 k-points, 7 steps): 17 s on 16 vCPUs (AMD EPYC).", "r²SCAN single point with band energies (8 atoms, 375 k-points, bands at 153 k-points): 16 s on 16 vCPUs (AMD EPYC).", "r²SCAN single point with density of states (8 atoms, 108 k-points, 864-point k-mesh for the density of states): 28 s on 4 vCPUs (AMD EPYC).", "r²SCAN+SOC single point with density of states (8 atoms, 108 k-points, 864-point k-mesh for the density of states): 20 s on 16 vCPUs (AMD EPYC).", "Together these used 39 vCPU-minutes."]}}